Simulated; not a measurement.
{"material": "Zr(0001) on B-ended Mo₂B(001) (CuAl₂ structure)", "family": "metal films on ceramics with which they would react", "design": {"metal": "Zr(0001)", "substrate": "Mo2B(001):B"}, "interface": "Zr(0001) on B-ended Mo₂B(001) (CuAl₂ structure)", "metal_structure": "hcp", "model": "A clean film on a clean face, at 0 K. It is strained to a common cell with at least six of its atoms to a layer, and never to a smaller one or a multiple of that, even where the two lattices match, so it usually meets the face at many different sites. The work of adhesion is the work to part them, or twice the metal's surface energy if that is less. The contact angle follows from it by the Young–Dupré equation.", "method": "r²SCAN+rVV10 with PAW at 450 eV, in the DFT code. The learned potential PET-MAD searched for the face's reconstruction and the film's placing, and DFT relaxed the lowest that it found, with the ceramic's lower half held and the film's outer layers rigid. There is no dipole correction. Each material's crystal and surface energy, and an insulator's band edges, were calculated once beforehand, and aren't among this design's timed runs.", "check_against_measurements": {"summary": "This method failed its check. On 45 pairs that would react, changes in the work of adhesion were 1.3 J/m² from those of liquid drops, mostly read at second hand, where 0.45 was allowed and predicting none gives 0.94. Under half of the large changes had the right sign. The drops' works were divided by 0.78, for temperature. A real drop lies on the products of its reaction, while this film lies on the unreacted crystal. The angle was not scored, and the height and any barrier are unchecked.", "properties": {}}, "warnings": ["This face's ending names its highest atoms, or an ionic crystal's highest cation, which needn't make up its whole outer plane."], "work_of_adhesion_J_per_m2": 3.9, "work_to_part_J_per_m2": 4.65, "work_to_part_before_sides_relax_J_per_m2": 5.36, "work_to_part_by_PET_MAD_J_per_m2": 4.19, "given_back_as_sides_relax_J_per_m2": {"film": 0.28, "ceramic": 0.42}, "contact_angle_degrees": 0, "metal_surface_energy_J_per_m2": 1.95, "ceramic_surface_energy_mean_of_both_faces_J_per_m2": 3.36, "first_layer_above_highest_ceramic_atom_angstrom": 1.57, "first_layer_to_nearest_ceramic_atom": {"Zr–Mo": {"least_angstrom": 2.68, "mean_angstrom": 2.83, "film_atoms": 10, "film_atoms_near_the_least": 10, "near_means_within_angstrom": 0.35}, "Zr–B": {"least_angstrom": 2.4, "mean_angstrom": 2.47, "film_atoms": 10, "film_atoms_near_the_least": 10, "near_means_within_angstrom": 0.35}}, "in_the_top_angstrom_of_a_cell_of_the_bare_face": "2 B and 4 Mo", "area_angstrom2": 91.7, "film_principal_strains": [0.0262, -0.0126], "angle_as_laid_between_film_shortest_in_plane_bond_and_face_shortest_repeat_degrees": 0.0, "k_mesh": [5, 2, 1], "crystals": ["Mo₂B is indexed in I4/mcm, with a = 5.530 Å, c = 4.740 Å, as DFT relaxed it. It started from the Crystallography Open Database's entry 1511240, which PET-MAD relaxed first."], "structure_relaxed_by_PET_MAD": {"cell_angstrom": [[5.53, 0.0, 0.0], [0.0, 16.59, 0.0], [0.0, 0.0, 28.479]], "elements": ["Mo", "Mo", "Mo", "Mo", "Mo", "Mo", "Mo", "Mo", "Mo", "Mo", "Mo", "Mo", "B", "B", "B", "B", "B", "B", "Mo", "Mo", "Mo", "Mo", "Mo", "Mo", "Mo", "Mo", "Mo", "Mo", "Mo", "Mo", "B", "B", "B", "B", "B", "B", "Mo", "Mo", "Mo", "Mo", "Mo", "Mo", "Mo", "Mo", "Mo", "Mo", "Mo", "Mo", "B", "B", "B", "B", "B", "B", "Mo", "Mo", "Mo", "Mo", "Mo", "Mo", "Mo", "Mo", "Mo", "Mo", "Mo", "Mo", "B", "B", "B", "B", "B", "B", "Zr", "Zr", "Zr", "Zr", "Zr", "Zr", "Zr", "Zr", "Zr", "Zr", "Zr", "Zr", "Zr", "Zr", "Zr", "Zr", "Zr", "Zr", "Zr", "Zr", "Zr", "Zr", "Zr", "Zr", "Zr", "Zr", "Zr", "Zr", "Zr", "Zr", "Zr", "Zr", "Zr", "Zr", "Zr", "Zr", "Zr", "Zr", "Zr", "Zr"], "positions_angstrom": [[3.636, 0.998, 5.507], [3.636, 6.528, 5.507], [3.636, 12.058, 5.507], [0.992, 1.898, 5.504], [0.992, 7.428, 5.504], [0.992, 12.958, 5.504], [1.894, 4.54, 5.502], [1.894, 10.07, 5.502], [1.894, 15.6, 5.502], [4.539, 3.633, 5.5], [4.539, 9.163, 5.5], [4.539, 14.693, 5.5], [2.765, 2.768, 6.698], [2.765, 8.298, 6.698], [2.765, 13.829, 6.698], [5.53, 16.589, 6.406], [5.53, 5.529, 6.406], [5.53, 11.059, 6.406], [0.936, 3.733, 7.783], [0.936, 9.263, 7.783], [0.936, 14.793, 7.783], [3.732, 4.594, 7.783], [3.732, 10.124, 7.783], [3.732, 15.654, 7.783], [4.595, 1.799, 7.784], [4.595, 7.329, 7.784], [4.595, 12.859, 7.784], [1.799, 0.935, 7.784], [1.799, 6.465, 7.784], [1.799, 11.995, 7.784], [2.765, 2.765, 8.983], [2.765, 8.295, 8.983], [2.765, 13.825, 8.983], [0.0, 0.0, 8.982], [0.0, 5.53, 8.982], [0.0, 11.06, 8.982], [3.689, 0.945, 10.217], [3.659, 6.444, 10.141], [3.717, 12.032, 10.214], [0.958, 1.838, 10.227], [0.936, 7.354, 10.145], [0.951, 12.922, 10.203], [1.814, 4.556, 10.211], [1.868, 10.148, 10.141], [1.839, 15.641, 10.219], [4.581, 3.665, 10.193], [4.597, 9.239, 10.144], [4.57, 14.752, 10.227], [-0.002, -0.001, 11.39], [-0.011, 5.502, 11.311], [0.01, 11.093, 11.344], [2.75, 2.75, 11.547], [2.77, 8.288, 11.358], [2.775, 13.837, 11.557], [0.937, 3.777, 12.674], [0.943, 9.232, 12.361], [0.867, 14.741, 12.585], [3.639, 4.668, 12.484], [3.805, 10.06, 12.572], [3.71, 15.683, 12.611], [4.657, 1.856, 12.579], [4.589, 7.352, 12.385], [4.596, 12.824, 12.669], [1.822, 0.901, 12.607], [1.722, 6.52, 12.585], [1.895, 11.914, 12.495], [2.807, 2.747, 13.471], [2.759, 8.293, 13.286], [2.716, 13.828, 13.491], [-0.0, 0.013, 13.722], [-0.164, 5.587, 13.567], [0.132, 10.998, 13.524], [9.511, 11.018, 15.28], [6.809, 9.251, 15.072], [9.962, 14.47, 15.194], [6.755, 12.603, 15.155], [9.335, 17.528, 15.172], [7.208, 15.613, 15.204], [9.742, 20.61, 15.166], [6.586, 18.773, 15.15], [9.69, 23.896, 15.108], [6.979, 22.193, 15.333], [6.075, 10.783, 17.787], [8.807, 9.108, 17.744], [6.058, 14.084, 17.883], [8.807, 12.535, 17.808], [6.0, 17.353, 17.849], [8.818, 15.793, 17.902], [6.049, 20.679, 17.842], [8.762, 19.095, 17.845], [6.071, 24.078, 17.761], [8.883, 22.399, 17.816], [9.659, 10.79, 20.41], [6.894, 9.131, 20.41], [9.659, 14.108, 20.41], [6.894, 12.449, 20.41], [9.659, 17.426, 20.41], [6.894, 15.767, 20.41], [9.659, 20.744, 20.41], [6.894, 19.085, 20.41], [9.659, 24.062, 20.41], [6.894, 22.403, 20.41], [5.973, 10.79, 22.98], [8.738, 9.131, 22.98], [5.973, 14.108, 22.98], [8.738, 12.449, 22.98], [5.973, 17.426, 22.98], [8.738, 15.767, 22.98], [5.973, 20.744, 22.98], [8.738, 19.085, 22.98], [5.973, 24.062, 22.98], [8.738, 22.403, 22.98]]}, "structure_relaxed_by_DFT": {"cell_angstrom": [[5.53, 0.0, 0.0], [0.0, 16.59, 0.0], [0.0, 0.0, 28.479]], "elements": ["Mo", "Mo", "Mo", "Mo", "Mo", "Mo", "Mo", "Mo", "Mo", "Mo", "Mo", "Mo", "B", "B", "B", "B", "B", "B", "Mo", "Mo", "Mo", "Mo", "Mo", "Mo", "Mo", "Mo", "Mo", "Mo", "Mo", "Mo", "B", "B", "B", "B", "B", "B", "Mo", "Mo", "Mo", "Mo", "Mo", "Mo", "Mo", "Mo", "Mo", "Mo", "Mo", "Mo", "B", "B", "B", "B", "B", "B", "Mo", "Mo", "Mo", "Mo", "Mo", "Mo", "Mo", "Mo", "Mo", "Mo", "Mo", "Mo", "B", "B", "B", "B", "B", "B", "Zr", "Zr", "Zr", "Zr", "Zr", "Zr", "Zr", "Zr", "Zr", "Zr", "Zr", "Zr", "Zr", "Zr", "Zr", "Zr", "Zr", "Zr", "Zr", "Zr", "Zr", "Zr", "Zr", "Zr", "Zr", "Zr", "Zr", "Zr", "Zr", "Zr", "Zr", "Zr", "Zr", "Zr", "Zr", "Zr", "Zr", "Zr", "Zr", "Zr"], "positions_angstrom": [[3.636, 0.998, 5.507], [3.636, 6.528, 5.507], [3.636, 12.058, 5.507], [0.992, 1.898, 5.504], [0.992, 7.428, 5.504], [0.992, 12.958, 5.504], [1.894, 4.54, 5.502], [1.894, 10.07, 5.502], [1.894, 15.6, 5.502], [4.539, 3.633, 5.5], [4.539, 9.163, 5.5], [4.539, 14.693, 5.5], [2.765, 2.768, 6.698], [2.765, 8.298, 6.698], [2.765, 13.829, 6.698], [5.53, 16.589, 6.406], [5.53, 5.529, 6.406], [5.53, 11.059, 6.406], [0.936, 3.733, 7.783], [0.936, 9.263, 7.783], [0.936, 14.793, 7.783], [3.732, 4.594, 7.783], [3.732, 10.124, 7.783], [3.732, 15.654, 7.783], [4.595, 1.799, 7.784], [4.595, 7.329, 7.784], [4.595, 12.859, 7.784], [1.799, 0.935, 7.784], [1.799, 6.465, 7.784], [1.799, 11.995, 7.784], [2.765, 2.765, 8.983], [2.765, 8.295, 8.983], [2.765, 13.825, 8.983], [0.0, 0.0, 8.982], [0.0, 5.53, 8.982], [0.0, 11.06, 8.982], [3.706, 0.937, 10.19], [3.697, 6.451, 10.136], [3.714, 12.024, 10.194], [0.939, 1.828, 10.204], [0.944, 7.329, 10.142], [0.957, 12.907, 10.184], [1.814, 4.566, 10.201], [1.841, 10.144, 10.129], [1.821, 15.654, 10.2], [4.575, 3.687, 10.184], [4.592, 9.259, 10.14], [4.589, 14.766, 10.209], [-0.005, 0.0, 11.464], [-0.005, 5.51, 11.396], [0.003, 11.098, 11.382], [2.748, 2.754, 11.489], [2.78, 8.282, 11.33], [2.779, 13.825, 11.493], [0.948, 3.755, 12.638], [0.975, 9.25, 12.33], [0.883, 14.708, 12.551], [3.62, 4.661, 12.473], [3.797, 10.056, 12.56], [3.678, 15.674, 12.574], [4.65, 1.884, 12.539], [4.602, 7.377, 12.38], [4.597, 12.839, 12.623], [1.848, 0.904, 12.559], [1.751, 6.532, 12.583], [1.909, 11.923, 12.492], [2.802, 2.732, 13.474], [2.758, 8.303, 13.326], [2.729, 13.82, 13.497], [0.002, 0.007, 13.559], [-0.127, 5.556, 13.484], [0.106, 11.028, 13.485], [9.465, 11.029, 15.222], [6.696, 9.201, 15.0], [9.959, 14.502, 15.145], [6.752, 12.605, 15.113], [9.359, 17.528, 15.106], [7.192, 15.607, 15.136], [9.715, 20.619, 15.104], [6.588, 18.765, 15.114], [9.636, 23.82, 15.048], [6.917, 22.192, 15.345], [6.138, 10.767, 17.723], [8.782, 9.042, 17.678], [6.052, 14.059, 17.824], [8.813, 12.57, 17.714], [6.022, 17.328, 17.779], [8.816, 15.78, 17.836], [6.02, 20.614, 17.773], [8.776, 19.108, 17.781], [6.049, 24.153, 17.692], [8.932, 22.364, 17.75], [9.645, 10.772, 20.337], [6.88, 9.112, 20.337], [9.645, 14.09, 20.337], [6.88, 12.43, 20.337], [9.645, 17.408, 20.337], [6.88, 15.749, 20.337], [9.645, 20.726, 20.337], [6.88, 19.067, 20.337], [9.645, 24.044, 20.337], [6.88, 22.385, 20.337], [5.958, 10.772, 22.906], [8.723, 9.112, 22.906], [5.958, 14.09, 22.906], [8.723, 12.431, 22.906], [5.958, 17.408, 22.906], [8.723, 15.749, 22.906], [5.958, 20.726, 22.906], [8.723, 19.067, 22.906], [5.958, 24.044, 22.906], [8.723, 22.385, 22.906]]}, "work_of_adhesion_is_capped": "The calculated work to part is larger than the metal's own work of cohesion, so the work of adhesion is the latter. The work to part is the interface's, and a margin of under about 0.1 J/m² doesn't settle which would break first.", "notes_on_the_results": {"warnings": ["The ceramic's top, from which the height is taken, is at its highest B, and 0.34 Å above the bare face's. Of the atoms in its outer 1 Å, 6 of 6 B have risen by 0.10 to 0.34 Å, 2 of 12 Mo have risen by 0.11 to 0.12 Å and 2 of 12 Mo have sunk by 0.14 to 0.19 Å. The rest have kept their heights within 0.1 Å.", "By PET-MAD's energies of known phases, these two would react, by 0.21 eV an atom. This is their contact before any new phase has grown."]}, "run_times": ["search of a film's placings with PET-MAD (112 atoms): 151 s on 16 vCPUs (AMD EPYC).", "r²SCAN+rVV10 relaxation of a slab, 5 runs (40 to 112 atoms): 114 to 491 s each on 16 vCPUs (AMD EPYC, Intel Xeon)."]}